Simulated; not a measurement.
{"step": "O3* → O2* + O*", "covered_by": "Cl*, 6 in the cell, or 6.0 a nm²", "face": "Rh(111)", "about": "Part of a network of reactions for the thermal atomic layer deposition of Rh on itself. The slab was cut from the crystal at rev-vdW-DF2's lattice (a = 3.811 Å), and is 6.6 Å thick, with its lowest 50% of atoms held. In rev-vdW-DF2's tests of this slab with Cl, CO and an adatom, a finer k-mesh than the energies' moved an energy of adsorption by up to 0.01 eV (0.6%), a wider cell (where the site was the same) by 0.04 eV (2.1%), and more held layers by 0.06 eV (3.0%), where the percentages are of those energies' mean size. The clean slab has no moment in rev-vdW-DF2, but r²SCAN+rVV10 has a magnetic state that is 3 meV an atom lower, which isn't used.", "method": "Plane-wave PAW DFT in our DFT code. rev-vdW-DF2 made the structures and vibrations, from starts that learned potentials proposed, and r²SCAN+rVV10, optB88-vdW and RPBE are single points on those structures. optB88-vdW is close kin to rev-vdW-DF2, so their agreement shows little. RPBE has no dispersion, so it binds large fragments too weakly, to the slab and to each other. A star marks what is adsorbed. Energies are electronic, with no zero-point energy unless they say so. PET-MAD ran with D3 dispersion. The slab is Rh64, with its lowest 32 atoms held, in a cell of 1.01 nm² by 22.5 Å, with a dipole correction. Its k-mesh is 2×2 shifted for structures and 3×3 shifted for energies, which are extrapolated from a Gaussian smearing of 0.2 eV. Each energy had a search for lower electronic states. rev-vdW-DF2's also tested for a magnet, and the other methods have spin only where it found one. In a bond or a structure the slab's atoms are marked (s) and the layer's (l), and z is from the slab's highest atom under the layer alone. Atoms count as bonded within 1.22 times the sum of their covalent radii plus 0.1 Å, and hollows of different stacking aren't told apart. Wavenumbers are with the slab held still, so by the reduced mass the stretch of a bond to one of its atoms is too low, by up to about half where that atom is much the lighter. The layer is held still too, so the stretch of a heavy atom's bond to one of its light atoms can be several times too low. The layer's copies are spectators, and whatever the equation names is added to them. Every structure has that same count, which stay whole on the slab but are arranged anew, and its energy is taken against the layer alone, as its own search arranged it, which needn't be the lowest way. What is added can squeeze the spectators into the rest of a small cell, which can cost more than on a wide face at this coverage. Only a metal atom that is added, bare or in a complex, may bond to spectators, and not if one of its ligands is their like. Any other bond to one counts as another species, and so as another step. Whether such a layer would form, or last at a process's temperature, isn't tested here. Each reactant and product is at its lowest found, in a cell of its own with the whole layer. But O3* was sought by landing the free molecule, so a lower form may lie behind a barrier. A path may pass through such a form, and the values still count from the given one.", "the_layer_alone_in_rev-vdW-DF2": {"copies_by_their_bonds": {"Cl to 3 Rh": 4, "Cl to 2 Rh": 2}}, "search": "The learned potential PET-MAD began 18 scans and 40 guesses with the bonds half made, tried tops in 112 further arrangements of the spectators, and refined the lowest. DFT tried 3 of its lowest paths, and a lower one may exist. Moves between sites, of the spectators too, are taken to be faster than the step.", "known_errors": ["Against 15 barriers of small molecules on Ru, Rh, Ir and NiAl, derived from measurements (three are those of functionals that match molecular beams, one of them RPBE), the mean absolute error was 0.41 eV (46% of the mean size) in rev-vdW-DF2, 0.50 (55%) in r²SCAN+rVV10, 0.35 (39%) in optB88-vdW and 0.16 (18%) in RPBE. On average rev-vdW-DF2 put the 7 from the gas 0.56 eV (77%) too low, the 5 splittings on the surface 0.29 eV (31%) too low and the 3 recombinations 0.28 eV (22%) too high. In rev-vdW-DF2, 29 differences between them of over 0.2 eV (0.87 on average) were 58% off, and 86% had the right sign. So rev-vdW-DF2 missed our pass mark (0.2 eV and 25%, with differences under 50% off and 85% right in sign). RPBE met it. Trends between faces are barely tested. No measured case had a halogen, a precursor or a large ligand, or was on Mo or a silicide.", "That check is of clean faces. Among spectators only two values were checked, water's binding among O on Ru and CO's barrier to burning among O on Rh (with 0.44 of a layer, against the measured 0.5), and the mean absolute error was 0.18 eV (20% of the mean size) in rev-vdW-DF2, 0.33 (37%) in r²SCAN+rVV10, 0.18 (21%) in optB88-vdW and 0.27 (30%) in RPBE. These are too few for a pass.", "A lower arrangement may exist. A fragment that is no step's reactant has seldom had such a start.", "Of 161 random states and tops on covered faces, a search twice as long from another seed found one lower by over 0.1 eV for 29 (18%), by 1.12 eV at most, and only a higher one for 25. It found one for 1 of the 2 that had none.", "In 14 random cases with no spin in the narrower cells, VASP's r²SCAN+rVV10 gave the saddles' heights over their two ends within 0.008 eV of this program's on average (1.0% of their mean size), and 0.04 eV at worst."], "outcome": "The top is a saddle that was converged on DFT's forces, with a negative curvature along its mode. DFT relaxations from its two sides gave the structures before and after it. Those could stop at 0.05 eV/Å, so either may be a shelf and no true minimum. The saddle's mode hardly changes the reacting O–O distance, so it's mainly another motion, such as a turn, a slide or an approach to the slab.", "top_above_the_reactants_eV": {"covered": {"rev-vdW-DF2": 0.12, "r²SCAN+rVV10": 0.12, "optB88-vdW": 0.1, "RPBE": 0.12, "range": "0.02 eV, 17% of their mean size (0.02 eV without RPBE)"}}, "top_above_the_free_molecule_eV": {"covered": {"rev-vdW-DF2": -2.06, "r²SCAN+rVV10": -2.36, "optB88-vdW": -2.22, "RPBE": -1.04, "range": "1.32 eV, 69% of their mean size (0.30 eV without RPBE)", "signs": "agree"}}, "top_above_the_products_eV": {"covered": {"rev-vdW-DF2": 2.17, "r²SCAN+rVV10": 2.3, "optB88-vdW": 2.18, "RPBE": 2.11, "range": "0.19 eV, 9% of their mean size (0.13 eV without RPBE)"}}, "reaction_energy_eV": {"covered": {"rev-vdW-DF2": -2.05, "r²SCAN+rVV10": -2.18, "optB88-vdW": -2.08, "RPBE": -1.99, "range": "0.19 eV, 9% of their mean size (0.13 eV without RPBE)", "signs": "agree"}}, "entrance": "PET-MAD pressed the molecule through the layer onto the slab and lifted it off in several ways, and DFT relaxed only the highest point of the lowest one or two, with the height of its centre held and springs that keep its bonds from stretching far, which can raise it. A point whose layer then moved by over 0.8 Å is passed over, so the easiest way in may be lower. It lay 3.0 Å from the slab, and at -0.36 eV against the free molecule in rev-vdW-DF2. So no clear barrier over the gas was seen, but the potential may hide one further in. The layer moved by up to 0.4 Å in that relaxation, so a point further in may lie higher.", "rates": {"about": "By transition-state theory, at kT/h over the highest in free energy of the top and the two sides, with no tunnelling, diffusion or count of equivalent paths. Where two fragments meet, a constant is per site, and is to be multiplied by both coverages. The adsorbate's atoms vibrate harmonically on a rigid slab, with imaginary modes and those under 50 cm⁻¹ raised to that, which understates the entropy of what is loosely bound. They leave out the layer's own vibrations and the entropy of its arrangements.", "°C": [200, 300, 400], "forward": {"rev-vdW-DF2_zero_point_change_to_the_top_eV": -0.01, "rev-vdW-DF2_prefactor_over_the_top_at_300_°C_per_s": "2.8e+12", "log10_rate_constant_per_s": {"rev-vdW-DF2": [11.2, 11.5, 11.6], "r²SCAN+rVV10": [11.3, 11.5, 11.7], "optB88-vdW": [11.5, 11.7, 11.8], "RPBE": [11.2, 11.4, 11.6], "range": [0.3, 0.3, 0.2], "range_without_RPBE": [0.3, 0.2, 0.2]}}, "backward": {"rev-vdW-DF2_zero_point_change_to_the_top_eV": -0.04, "rev-vdW-DF2_prefactor_over_the_top_at_300_°C_per_s": "1.4e+13", "log10_rate_constant_per_s": {"rev-vdW-DF2": [-9.7, -5.6, -2.8], "r²SCAN+rVV10": [-11.0, -6.7, -3.7], "optB88-vdW": [-9.7, -5.7, -2.8], "RPBE": [-9.0, -5.1, -2.3], "range": [2.0, 1.6, 1.4], "range_without_RPBE": [1.3, 1.1, 0.9]}}, "from_the_gas": {"about": "Of an ideal gas that is trapped at every collision, and then either leaves or takes this step, on 15 sites a nm². It assumes a free way to where the path begins, which may be a ready hole in the layer, so the real chance may be orders of magnitude lower.", "collisions_per_site_and_s_at_10_Pa": [12000.0, 11000.0, 9800.0], "log10_chance_per_collision_if_the_way_in_is_free": {"rev-vdW-DF2": [0.0, 0.0, 0.0], "r²SCAN+rVV10": [0.0, 0.0, 0.0], "optB88-vdW": [0.0, 0.0, 0.0], "RPBE": [0.0, 0.0, 0.0], "range": [0.0, 0.0, 0.0], "range_without_RPBE": [0.0, 0.0, 0.0]}}}, "in_rev-vdW-DF2": {"apart": {"O3*": "O to 1 Rh; O to 2 Rh", "O*": "O to 3 Rh", "O2*": "O to 1 Rh (×2)"}, "along_the_path": {"before": {"eV_against_the_top_on_the_structures_mesh": -0.02, "parting_O2–O3_Å": 1.43, "bonded": "O to 1 Rh (×2)"}, "top": {"eV_against_the_top_on_the_structures_mesh": 0.0, "parting_O2–O3_Å": 1.49, "bonded": "O to 1 Rh (×2)"}, "after": {"eV_against_the_top_on_the_structures_mesh": -1.58, "parting_O2–O3_Å": 3.16, "bonded": "O to 1 Rh (×2); O to 3 Rh"}}, "at_the_top": {"bonds_to_the_slab_Å": {"O1–Rh(s)": [2.0], "O3–Rh(s)": [1.95]}, "own_bonds_Å": {"O1–O2": 1.39, "O2–O3": 1.49}, "bader_charge_e": -0.77, "bader_charges_e": {"O1": -0.34, "O2": -0.05, "O3": -0.39}, "work_function_eV": {"the_layer_alone": 5.45, "with_it": 6.0}, "wavenumbers_cm-1": "82 131 159 174 293 432 502 537 772", "to_the_nearest_spectators_Å": ["O1–Cl(l) 3.08", "O2–Cl(l) 3.18", "O1–Cl(l) 3.22"], "structure_Å": "O1 0.00 0.00 1.97; O2 -0.18 -1.37 2.16; O3 1.13 -2.04 1.93; Rh(s) 0.08 0.35 0.01; Rh(s) 1.43 -2.02 0.00; Cl(l) 1.41 2.73 2.27; Cl(l) -2.97 -2.87 1.90; Cl(l) -2.64 1.84 1.82"}}, "notes": ["On the clean face's lowest proposed path DFT found no saddle, as it only falls towards the products, so there is no top to compare."], "doubts": ["Some of these results are doubtful; see the notes after them."], "notes_on_the_results": {"doubts": ["In rev-vdW-DF2 3 of 6 starts of O3* didn't stay as they were. The lowest of those became O2* + O*, 1.57 eV below the given state, which may be short-lived.", "On PET-MAD 27 of 56 starts of O3* broke up, so it may split where it reaches the slab, as most of those starts put it in a ready hole in the layer. Its state is only the lowest that stayed whole.", "In rev-vdW-DF2 1 of 3 starts of O2* on the clean face didn't stay as they were. The lowest of those became 2 O*, 2.59 eV below the given state, which may be short-lived.", "On a rigid slab the saddle has no imaginary mode, so its lowest one is left out of the rates."]}, "run_times": ["a search for a fragment's layers with the learned potential PET-MAD (80 atoms): 1,320 s on 16 vCPUs (AMD EPYC).", "anneals by molecular dynamics, and relaxations with a learned potential, and not DFT (70 atoms): 82 s on one shared H100.", "relaxations with a learned potential, and not DFT (70 atoms): 1 s on one shared H100.", "rev-vdW-DF2 relaxation of a slab in our DFT code, 4 runs (70 atoms): 43 to 54 s each on 16 vCPUs (AMD EPYC).", "rev-vdW-DF2 single point on a slab in our DFT code, with a search for lower electronic states, 3 runs (70 to 73 atoms): 22 to 206 s each on 16 vCPUs (AMD EPYC).", "a search for a fragment's poses with the learned potential PET-MAD (67 atoms): 278 s on 16 vCPUs (AMD EPYC).", "a search for a step's saddles with the learned potential PET-MAD, 2 runs (67 to 73 atoms): 606 to 1,293 s each on 16 vCPUs (AMD EPYC, Intel Xeon).", "a search for a fragment's poses among spectators with the learned potential PET-MAD (73 atoms): 704 s on 16 vCPUs (Intel Xeon).", "rev-vdW-DF2 search for a saddle and its ends in our DFT code, with the learned potential PET-MAD choosing the steps (73 atoms): 1,703 s on 16 vCPUs (AMD EPYC).", "r²SCAN+rVV10 single point on a slab in our DFT code, with a search for lower electronic states, 2 runs (70 to 73 atoms): 106 to 205 s each on 16 vCPUs (AMD EPYC, Intel Xeon).", "optB88-vdW single point on a slab in our DFT code, with a search for lower electronic states, 2 runs (70 to 73 atoms): 40 to 134 s each on 16 vCPUs (AMD EPYC, Intel Xeon).", "RPBE single point on a slab in our DFT code, with a search for lower electronic states, 2 runs (70 to 73 atoms): 27 to 95 s each on 16 vCPUs (AMD EPYC, Intel Xeon).", "rev-vdW-DF2 force constants of an adsorbate by finite differences in our DFT code (73 atoms): 235 s on 16 vCPUs (AMD EPYC)."]}